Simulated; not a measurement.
{"formula": "Na2SrPaS4", "space_group": "I-4m2", "property": "orbital make-up of the electronic states", "method": {"name": "r²SCAN+rVV10, with Löwdin's projections of the states", "program": "our DFT code", "known_error": "In our tests on 61 crystals, our DFT code and VASP agreed within 0.05 eV on a centre and 1 point on a share nine times in ten, but another choice of orbitals often changes a share by 10 to 60% of itself, and typically moves a centre by 0.1 eV, or by 0.3 for an early metal's d and 0.7 for a metal's p."}, "notes": ["Our DFT code projects the states on free atoms' orbitals, made orthogonal by Löwdin's method, and our own script averages over energy, so counts and shares are approximate.", "A shell's centre is the mean energy of the middle 80% of its filled states, over all its element's atoms, and its marks are the means around their 10% and 90% points. Its count includes its share of the bonds, so a formally empty shell has one too.", "Energies are from the valence-band top, and states are counted down to −12 eV, or −17 for Pa 6d and S 3p. A shell may have gaps between its marks, so its centre is a mean and needn't be a level. Weight in a distant band can pull a mark far out, and the centre too.", "In reality the 5f states of Pa are much changed by spin–orbit coupling and by correlation, which are left out, so their figures are only a rough guide.", "The shares of the highest filled and the lowest empty state are means over any states that are degenerate with them. Those within 0.3 eV can differ, since a flatter band nearby can outweigh that state.", "The rest of the states lies in shells that aren't named, such as most elements' outer s, or in no orbital, as between the atoms. Most metals' empty p shells aren't projected on, so their neighbours' counts and shares take in part of that weight.", "The empty d shell of Sr is projected on for the shares, and not for the counts.", "The d shells of Sr and Pa are wide enough to take in part of the neighbours' states, so their weight in the filled states can be too high.", "The remaining notes are on the crystal's structure and ground state.", "Few compounds of Pa have been made, so a missing competing phase is likelier than usual.", "A partly filled 5f shell has several states in r²SCAN, and a calculation can end in one that is up to 0.1 eV per atom above the lowest, with another gap and another ranking of the magnetic orders.", "r²SCAN puts the filled 5f levels of protactinium too high and the empty ones too low, so the real gap may be much wider than r²SCAN's.", "The ground state's two gaps alone don't show whether spin–orbit coupling has inverted the bands.", "With spin–orbit coupling a gap in r²SCAN+rVV10 is usually too narrow, unless the bands are inverted, so it needn't be nearer the real one than the gap without.", "r²SCAN+rVV10 can choose the wrong magnetic order, or give one to a crystal that really has none."], "caution": "The crystal's structure or ground state is in some doubt; see the notes after the results.", "structure": {"cell": {"a": 5.694, "c": 11.998}, "sites": [["Na", "2a", 0, 0, 0], ["Na", "2c", 0, 0.5, 0.25], ["Sr", "2b", 0, 0, 0.5], ["Pa", "2d", 0, 0.5, 0.75], ["S", "4e", 0, 0, 0.2507], ["S", "4f", 0, 0.5, 0.5279]], "relaxed_in": "r²SCAN+rVV10", "starting_structure": "a calculated one from the Alexandria database"}, "values": {"filled_shells": {"Pa 6d": {"electrons_per_atom": 2.4, "centre_eV": null, "lower_mark_eV": null, "upper_mark_eV": -3.1}, "Pa 5f": {"electrons_per_atom": 1.8, "centre_eV": -1.16, "lower_mark_eV": -3.2, "upper_mark_eV": 0.0}, "S 3p": {"electrons_per_atom": 4.9, "centre_eV": -3.17, "lower_mark_eV": -4.3, "upper_mark_eV": -2.3}}, "shares_within_0.3_eV_of_the_valence_band_top_percent": {"Pa 5f": 99, "Sr 4d": 1}, "shares_within_0.3_eV_of_the_conduction_band_bottom_percent": {"Pa 5f": 68, "Pa 6d": 22, "S 3p": 3, "Sr 4d": 3, "the rest": 4}, "shares_of_the_highest_filled_state_percent": {"Pa 5f": 99}, "shares_of_the_lowest_empty_state_percent": {"Pa 6d": 85, "Sr 4d": 11, "the rest": 4}}, "ground_state": {"method": "r²SCAN+rVV10", "program": "our DFT code", "energy_above_hull_meV_per_atom": 43, "magnetic_order": "antiferromagnetic"}, "notes_on_the_results": {"notes": ["Part of Pa 6d lies far down, among the s bands, which pull its lower mark down to −13.0 eV, and can pull its centre too, which comes out at −5.21 eV, so neither is given as a value.", "The remaining notes are on the crystal's structure and ground state.", "The ground state's moments on protactinium are the spins alone, without the orbital moments that spin–orbit coupling brings. The real moments on protactinium, and their order, may be quite different, or they may vanish."]}, "run_times": {"this_property": ["Our DFT code, r²SCAN+rVV10 single point with density of states, 2 runs (16 atoms, 100 k-points, 567-point k-mesh for the density of states, spin-polarised): 2.1 to 4.2 min each on 16 vCPUs (Intel Xeon).", "Of these, the runs added for the analysis of the shells (methods run: r²SCAN+rVV10) used 33 vCPU-minutes.", "Of these, the runs added for the analysis of the band edges (methods run: r²SCAN+rVV10) used 67 vCPU-minutes.", "A calculation may also rest on runs that weren't added for it."]}}